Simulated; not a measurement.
{"material": "amorphous Ge₆₈Ti₂₂Si₁₀ oxide", "family": "optical oxide films and glasses", "design": {"base": "Ge", "second": "Ti", "second_percent": 22, "third": "Si", "third_percent": 10, "fourth": null, "fourth_percent": 0}, "nominal_atomic_percent": {"Ge": 22.67, "O": 66.67, "Si": 3.33, "Ti": 7.33}, "method": "One cell of this glass, which learned potentials quenched from the melt and DFT then relaxed. One cell's values scatter about the glass's. Springs kept the hot anions from pairing. So fast a quench leaves more disorder than a real glass has, and the composition may really crystallise or unmix. VASP then calculated the cells in r²SCAN+rVV10 at one k-point, without spin. A cell counts as relaxed if no force is over 0.15 eV/Å. A learned potential proposes how the ions follow a strain or a field, and directions in which it slides are pinned. That can leave one cell's modulus a fifth too high. The moduli are Voigt's averages, an upper bound. Neighbours are counted within 1.32 times the cation's usual distance to its three nearest anions, and their means are over the cations. The mean bond length averages each kind of bond's median. The formation energy is from the elements' crystals and molecules, whose runs had their own cutoff and k-meshes, with no correction. The electrons' responses are plain r²SCAN's. The spectrum is of independent electrons on a finer mesh, with the empty bands raised by HSE06's shift. Tauc's line is fitted where α is 30,000 to 200,000 per cm, and no gap is given where it ends well below the cells' lowest transitions. The index is at 633 nm, from ε∞ in a finite field, with that spectrum's dispersion.", "check_against_measurements": {"summary": "Against measurements on dense films and bulk glasses of oxides and oxynitrides, this method's mean error, and its root-mean-square error in a change, were: density 1% low and 5% (45 cases); Young's modulus 18% low and 21% (29 cases); index 1% high and 3% (34 cases); dielectric constant κ 3% low and 37% (76 cases); Tauc gap 13% low and 23% (31 cases, and 1 with no value). Over amorphous materials of all sorts, they were 1% high and 2% for 50 bond lengths, and 1% high and 13% for 53 coordination numbers. No formation energy or thermal conductivity was compared.", "properties": {"density": {"bar": "met", "least_change_taken_as_resolved": "12%"}, "Young's modulus": {"bar": "missed, with an error in a change of 21% (23% among films), against a bar of 11% and 64% for predicting no change", "least_change_taken_as_resolved": "26%"}, "refractive index": {"bar": "missed, with an error in a change of 4.1% among films, against a bar of 3.5% and 19% for predicting no change", "least_change_taken_as_resolved": "7%"}, "dielectric constant κ": {"bar": "missed, with an error in a change of 37% (45% among films), against a bar of 15% and 90% for predicting no change", "least_change_taken_as_resolved": "57%"}, "Tauc gap": {"bar": "missed, with an error in a change of 23%, against a bar of 9% and 39% for predicting no change", "least_change_taken_as_resolved": "26%"}, "mean bond length": {"bar": "missed, with an error in a change of 2.7% among films, against a bar of 2% and 22% for predicting no change", "least_change_taken_as_resolved": "4%"}, "mean coordination number": {"bar": "missed, with an error in a change of 13% (15% among films), against a bar of 10% and 69% for predicting no change", "least_change_taken_as_resolved": "17%"}}}, "atoms_in_the_cell": {"Ge": 23, "O": 66, "Si": 3, "Ti": 7}, "density_g_per_cm3": 3.707, "youngs_modulus_gpa": 65.914, "mean_coordination": 4.273, "mean_bond_length_angstrom": 1.773, "formation_energy_ev_per_atom": -2.154, "static_dielectric_constant": 8.015, "refractive_index": 1.771, "tauc_gap_ev": 4.713, "bulk_modulus_gpa": 50.973, "shear_modulus_gpa": 25.658, "electronic_dielectric_constant": 3.047, "hse06_gap_between_levels_at_gamma_ev": 4.436, "failures": [], "structure_from_the_learned_potential": {"cubic_cell_side_angstrom": 11.216, "positions_angstrom": {"Ge": [[1.268, 10.281, 5.377], [5.603, 5.361, 6.611], [7.307, 3.038, 4.118], [7.541, 8.09, 9.263], [1.404, 3.077, 3.916], [10.615, 1.34, 0.267], [7.881, 9.777, 6.667], [1.383, 3.57, 10.089], [10.75, 7.908, 4.182], [5.446, 0.542, 9.761], [5.622, 3.367, 10.997], [8.3, 10.96, 10.372], [2.918, 0.279, 2.919], [1.462, 10.299, 0.288], [3.857, 0.464, 7.036], [1.224, 10.806, 8.5], [7.974, 5.323, 11.01], [1.478, 5.869, 3.082], [3.62, 3.612, 7.989], [1.161, 7.983, 9.498], [10.258, 0.628, 6.804], [3.328, 5.31, 0.617], [9.947, 3.499, 5.84]], "O": [[3.408, 2.085, 6.921], [7.304, 11.147, 5.804], [6.149, 2.208, 5.089], [1.75, 1.578, 3.086], [8.593, 9.294, 10.107], [0.415, 7.225, 2.831], [7.51, 1.591, 3.047], [9.723, 4.881, 6.919], [8.562, 7.009, 8.118], [9.471, 2.097, 1.352], [5.281, 11.046, 0.106], [5.111, 2.262, 9.755], [0.738, 4.282, 2.819], [4.623, 11.061, 5.63], [0.346, 3.074, 5.327], [4.697, 8.85, 1.475], [7.641, 6.845, 3.437], [2.635, 2.766, 9.229], [5.783, 8.044, 9.898], [9.429, 10.386, 7.255], [0.708, 2.404, 11.206], [2.63, 4.646, 6.916], [9.237, 4.665, 10.05], [6.934, 9.191, 7.969], [1.912, 6.002, 4.78], [9.999, 6.664, 5.132], [7.222, 5.48, 5.951], [7.807, 0.09, 0.884], [2.967, 3.626, 4.446], [5.311, 3.828, 7.378], [2.955, 5.969, 2.187], [7.127, 0.45, 9.299], [2.018, 11.092, 10.004], [0.245, 0.932, 8.05], [0.252, 4.045, 8.845], [8.903, 3.654, 4.451], [8.294, 5.08, 1.496], [0.557, 8.713, 5.388], [6.464, 4.728, 10.33], [2.727, 7.681, 8.816], [6.885, 2.565, 0.696], [3.88, 5.036, 9.203], [7.762, 7.037, 10.803], [5.388, 6.724, 7.672], [2.711, 10.707, 1.392], [7.997, 8.388, 5.559], [11.21, 6.729, 9.332], [4.511, 5.589, 5.26], [4.683, 0.367, 2.933], [7.116, 8.777, 1.527], [2.252, 10.641, 6.954], [1.28, 8.596, 11.158], [9.329, 2.069, 6.662], [2.426, 10.308, 4.119], [1.772, 4.957, 11.098], [9.597, 8.988, 3.394], [6.522, 4.346, 3.319], [0.003, 11.035, 0.92], [0.435, 9.277, 8.533], [4.461, 11.02, 8.523], [4.267, 3.825, 0.779], [0.012, 0.267, 5.356], [4.132, 6.699, 11.115], [9.683, 0.783, 10.104], [6.635, 10.119, 3.518], [5.936, 6.164, 1.604]], "Si": [[7.925, 1.625, 1.476], [3.02, 4.97, 5.388], [7.133, 5.607, 2.529]], "Ti": [[4.288, 6.775, 9.144], [10.257, 5.332, 8.724], [5.729, 10.248, 1.72], [7.818, 8.658, 3.283], [5.773, 7.631, 0.56], [8.544, 6.648, 6.258], [6.015, 0.415, 4.624]]}}, "structure_relaxed_by_dft": {"cubic_cell_side_angstrom": 11.211, "positions_angstrom": {"Ge": [[1.249, 10.3, 5.37], [5.613, 5.355, 6.62], [7.297, 3.032, 4.122], [7.518, 8.094, 9.247], [1.397, 3.091, 3.913], [10.623, 1.337, 0.292], [7.876, 9.785, 6.666], [1.392, 3.551, 10.083], [10.735, 7.916, 4.178], [5.458, 0.522, 9.747], [5.623, 3.351, 10.997], [8.317, 10.954, 10.369], [2.917, 0.3, 2.914], [1.474, 10.3, 0.293], [3.857, 0.443, 7.028], [1.207, 10.819, 8.501], [7.981, 5.316, 11.005], [1.473, 5.886, 3.084], [3.636, 3.589, 7.984], [1.156, 7.979, 9.487], [10.236, 0.648, 6.802], [3.325, 5.306, 0.618], [9.941, 3.515, 5.837]], "O": [[3.433, 2.074, 6.9], [7.324, 11.161, 5.788], [6.125, 2.208, 5.089], [1.739, 1.595, 3.067], [8.588, 9.282, 10.096], [0.408, 7.243, 2.821], [7.516, 1.574, 3.066], [9.717, 4.898, 6.918], [8.539, 7.026, 8.096], [9.468, 2.106, 1.361], [5.305, 10.994, 0.092], [5.103, 2.24, 9.759], [0.724, 4.299, 2.819], [4.631, 11.026, 5.625], [0.347, 3.09, 5.335], [4.675, 8.828, 1.505], [7.622, 6.844, 3.446], [2.637, 2.74, 9.216], [5.761, 8.069, 9.906], [9.423, 10.39, 7.268], [0.719, 2.407, 0.008], [2.65, 4.642, 6.917], [9.248, 4.657, 10.047], [6.905, 9.204, 7.96], [1.917, 6.014, 4.783], [9.996, 6.655, 5.116], [7.227, 5.468, 5.941], [7.829, 0.081, 0.891], [2.966, 3.638, 4.436], [5.338, 3.814, 7.387], [2.951, 5.977, 2.185], [7.146, 0.462, 9.293], [2.011, 11.108, 10.004], [0.244, 0.96, 8.037], [0.262, 4.021, 8.828], [8.895, 3.658, 4.444], [8.3, 5.083, 1.501], [0.537, 8.725, 5.386], [6.48, 4.699, 10.316], [2.721, 7.657, 8.803], [6.868, 2.547, 0.725], [3.9, 5.014, 9.211], [7.731, 7.025, 10.786], [5.42, 6.714, 7.695], [2.739, 10.717, 1.383], [7.999, 8.387, 5.56], [11.197, 6.725, 9.322], [4.52, 5.599, 5.269], [4.686, 0.387, 2.93], [7.101, 8.77, 1.517], [2.242, 10.645, 6.947], [1.293, 8.593, 11.149], [9.303, 2.097, 6.671], [2.42, 10.332, 4.119], [1.775, 4.958, 11.075], [9.573, 8.995, 3.385], [6.514, 4.338, 3.315], [0.02, 11.03, 0.957], [0.428, 9.276, 8.522], [4.461, 10.992, 8.519], [4.265, 3.822, 0.78], [11.194, 0.286, 5.341], [4.131, 6.696, 11.107], [9.716, 0.767, 10.106], [6.609, 10.103, 3.519], [5.939, 6.15, 1.585]], "Si": [[7.928, 1.613, 1.489], [3.026, 4.978, 5.386], [7.127, 5.601, 2.528]], "Ti": [[4.283, 6.759, 9.144], [10.271, 5.309, 8.718], [5.701, 10.229, 1.727], [7.8, 8.657, 3.288], [5.769, 7.634, 0.558], [8.543, 6.65, 6.255], [6.011, 0.413, 4.622]]}}, "run_times": ["melt and quench on the learned potential PET-MAD-S 1.6 (with VASP's single points, to correct its pressure), 6 runs (99 to 102 atoms): 7,635 to 11,663 s each on 4 vCPUs (AMD EPYC).", "r²SCAN+rVV10 relaxation in VASP, 6 runs (99 to 102 atoms): 599 to 1,730 s each on 16 vCPUs (AMD EPYC).", "r²SCAN response to a field in VASP, 4 runs (99 to 102 atoms): 1,769 to 3,824 s each on 16 vCPUs (AMD EPYC, Intel Xeon).", "r²SCAN response to a field in VASP (again, by damped steps, as the Born charges had missed their sum rule), 3 runs (99 atoms): 1,818 to 4,972 s each on 16 vCPUs (AMD EPYC, Intel Xeon).", "r²SCAN+rVV10 force constants in VASP, 4 runs (99 to 102 atoms): 1,645 to 2,140 s each on 16 vCPUs (AMD EPYC).", "r²SCAN+rVV10 elastic constants in VASP, 5 runs (99 to 102 atoms): 2,586 to 4,510 s each on 16 vCPUs (AMD EPYC).", "HSE06 levels in VASP, 4 runs (99 to 102 atoms): 329 to 501 s each on 16 vCPUs (AMD EPYC).", "r²SCAN optical spectrum in VASP, 4 runs (99 to 102 atoms): 701 to 1,013 s each on 16 vCPUs (AMD EPYC, Intel Xeon).", "r²SCAN+rVV10 elastic constants in VASP, with no result: 2,559 s on 16 vCPUs (AMD EPYC)."]}